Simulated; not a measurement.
{"formula": "FePO4", "space_group": "P-1", "property": "orbital make-up of the electronic states", "method": {"name": "r²SCAN+U (U = 2.5 eV on Fe), with Löwdin's projections of the states", "program": "our DFT code", "known_error": "In our tests on eleven compounds of Cr to Ni, VASP's U, which acts on other orbitals than our DFT code's, gave the d states 1 to 9 points more of the valence edge, in one made the lowest empty state another band's, and moved the d states' centre up by up to 0.4 eV and the anion's p down by up to 0.6 in the five where those were compared, while another choice of orbitals often changes a share by 10 to 60% of itself."}, "notes": ["Our DFT code projects the states on free atoms' orbitals, made orthogonal by Löwdin's method, and our own script averages over energy, so counts and shares are approximate.", "A shell's centre is the mean energy of the middle 80% of its filled states, over all its element's atoms, and its marks are the means around their 10% and 90% points. Its count includes its share of the bonds, so a formally empty shell has one too.", "What a shell has below the lowest energy that is counted, as in the 2s bands of N, O and F, is left out, so its count can be short.", "Energies are from the valence-band top, and states are counted down to −12 eV. A shell may have gaps between its marks, so its centre is a mean and needn't be a level. Weight in a distant band can pull a mark far out, and the centre too.", "The U lowers the filled states of the shell that it acts on and raises the empty ones, so these figures depend on its size.", "The shares of the highest filled and the lowest empty state are means over any states that are degenerate with them. Those within 0.3 eV can differ, since a flatter band nearby can outweigh that state.", "The rest of the states lies in shells that aren't named, such as most elements' outer s, or in no orbital, as between the atoms. Most metals' empty p shells aren't projected on, so their neighbours' counts and shares take in part of that weight.", "The remaining notes are on the crystal's structure and ground state.", "In our tests on oxides, the gap in r²SCAN with a U missed measured ones by 0.5 eV on average, and was about as often too wide as too narrow.", "r²SCAN+U can choose the wrong magnetic order, or give one to a crystal that really has none."], "structure": {"cell": {"a": 5.271, "b": 5.309, "c": 6.329, "alpha": 73.98, "beta": 86.1, "gamma": 66.71}, "sites": [["Fe", "2i", 0.1967, 0.252, 0.2074], ["P", "2i", 0.1732, 0.1265, 0.7316], ["O", "2i", 0.0736, 0.9534, 0.276], ["O", "2i", 0.0894, 0.352, 0.8683], ["O", "2i", 0.2457, 0.2597, 0.5031], ["O", "2i", 0.4222, 0.8663, 0.8543]], "relaxed_in": "r²SCAN+U (U = 2.5 eV on Fe)", "starting_structure": "a calculated one from the Alexandria database"}, "values": {"filled_shells": {"Fe 3d": {"electrons_per_atom": 5.6, "centre_eV": -5.45, "lower_mark_eV": -7.5, "upper_mark_eV": -1.6}, "P 3p": {"electrons_per_atom": 1.0, "centre_eV": -5.02, "lower_mark_eV": -6.9, "upper_mark_eV": -2.3}, "O 2p": {"electrons_per_atom": 5.1, "centre_eV": -2.8, "lower_mark_eV": -6.8, "upper_mark_eV": -0.5}}, "shares_within_0.3_eV_of_the_valence_band_top_percent": {"O 2p": 90, "Fe 3d": 8, "the rest": 2}, "shares_within_0.3_eV_of_the_conduction_band_bottom_percent": {"Fe 3d": 89, "O 2p": 9, "P 3p": 1, "the rest": 2}, "shares_of_the_highest_filled_state_percent": {"O 2p": 86, "Fe 3d": 12, "the rest": 2}, "shares_of_the_lowest_empty_state_percent": {"Fe 3d": 90, "O 2p": 7, "P 3p": 1, "the rest": 2}}, "ground_state": {"method": "r²SCAN+U", "program": "our DFT code", "energy_above_hull_meV_per_atom": 0, "magnetic_order": "antiferromagnetic"}, "run_times": {"this_property": ["Our DFT code, r²SCAN+U single point with density of states (24 atoms, 60 k-points, 594-point k-mesh for the density of states, spin-polarised): 1.9 min on 16 vCPUs (Intel Xeon)."]}}